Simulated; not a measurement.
{"formula": "Li7(NH)3(NH2)", "space_group": "Pna2_1", "property": "Bader charges", "method": {"name": "r²SCAN, with Bader's analysis of the density", "program": "our DFT code", "known_error": "In our tests on over 100 crystals, our DFT code's and VASP's mean charges of an element differed by 0.01 e in the median, and by about 0.3 e at most, in perchlorates, where our DFT code's match a calculation with all the electrons."}, "notes": ["Sites are numbered by element in the order of the structure's list, and are given only where an element's atoms differ by 0.05 e or more.", "A Bader charge is not an oxidation state: in a salt it's usually smaller, and in an alloy it also counts how the atoms share the space.", "Our own script averages the atoms' charges, and gives any maximum of the density on a bond between two like atoms of a non-metal or metalloid to those atoms.", "The remaining notes are on the crystal's structure and ground state.", "The gap in r²SCAN is typically 20 to 30% too narrow, by our tests."], "structure": {"cell": {"a": 7.003, "b": 10.315, "c": 7.087}, "sites": [["Li", "4a", -0.0058, 0.1186, 0], ["Li", "4a", -0.0034, 0.8948, 0.0691], ["Li", "4a", 0.0162, 0.6282, 0.5228], ["Li", "4a", 0.1931, 0.9098, 0.7795], ["Li", "4a", 0.2239, 0.0909, 0.2843], ["Li", "4a", 0.2393, 0.3625, 0.7968], ["Li", "4a", 0.247, 0.6362, 0.2909], ["N", "4a", -0.0054, 0.7667, 0.7632], ["N", "4a", 0.0036, 0.7575, 0.29], ["N", "4a", 0.2418, 0.9894, 0.5293], ["N", "4a", 0.232, 0.0102, 0.0256], ["H", "4a", -0.0028, 0.2935, 0.6653], ["H", "4a", 0.0009, 0.707, 0.8777], ["H", "4a", 0.1308, 0.2608, 0.2003], ["H", "4a", 0.1367, 0.5435, 0.0481], ["H", "4a", 0.1551, 0.4465, 0.5287]], "relaxed_in": "r²SCAN", "starting_structure": "a calculated one from the Materials Project"}, "values": {"mean_charges_e": {"Li": 0.87, "N": -1.83, "H": 0.24}, "charges_of_unlike_sites_e": {"N1": -1.51, "N2": -1.93, "N3": -1.93, "N4": -1.93, "H1": 0.21, "H2": 0.3, "H3": 0.27, "H4": 0.22, "H5": 0.22}, "mean_basin_volumes_Å3": {"Li": 3.2, "N": 21.2, "H": 4.2}}, "ground_state": {"method": "r²SCAN", "program": "our DFT code", "energy_above_hull_meV_per_atom": 6, "magnetic_order": "none"}, "run_times": {"this_property": ["Our DFT code, r²SCAN single point with Bader charges (64 atoms, 72 k-points): 25 s on 16 vCPUs (Intel Xeon)."]}}